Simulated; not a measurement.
{"formula": "Nb4SnB2As", "space_group": "P-6m2", "property": "electric field gradients and quadrupole couplings", "method": {"name": "r²SCAN", "program": "dft", "known_error": "In our tests on 74 crystals, 83 quadrupole couplings of various elements lay typically 10% from the measured ones, and within 25% four times in five, though small ones can be far off."}, "notes": ["The gradients are for atoms at rest. Vzz is the tensor's principal value of largest size. A coupling is the size of eQVzz/h, for the isotope's tabulated quadrupole moment Q (Stone, IAEA, INDC(NDS)-0833, 2021). A site's number counts its element's sites in the structure's order.", "Spin–orbit coupling is left out, which can move the gradients at and beside Sn. In our tests it moved some heavy elements' by next to nothing, and Bi's in Bi₂Se₃ by over half.", "At Nb1, Nb2, Sn and B, a coarser mesh of k-points may change the gradient by up to a quarter, or by 0.04 × 10²¹ V/m² where it is small.", "The remaining notes are on the crystal's structure and ground state.", "r²SCAN puts grey tin, the reference for Sn, about 0.1 eV per atom too far below white tin, the metal (against the real difference in Mehl et al., arXiv:2010.07168). So a metal's formation energy can be about 0.1 eV too high for each Sn atom, as our fit to measured intermetallics also finds, with a wide scatter. That changes its energy above the hull only where elemental Sn is a competing phase."], "caution": "Some of these results are doubtful; see the notes after them.", "values": {"sites": {"Nb1": {"Vzz_1e21_V_per_m2": -1.51, "asymmetry": 0.0, "isotope": "93Nb", "quadrupole_coupling_size_MHz": 11.7, "highest_NQR_line_MHz": 1.95}, "Nb2": {"Vzz_1e21_V_per_m2": 2.2, "asymmetry": 0.0, "isotope": "93Nb", "quadrupole_coupling_size_MHz": 17.0, "highest_NQR_line_MHz": 2.83}, "Sn": {"Vzz_1e21_V_per_m2": -27.7, "asymmetry": 0.0}, "B": {"Vzz_1e21_V_per_m2": -0.02}, "As": {"Vzz_1e21_V_per_m2": -4.54, "asymmetry": 0.0, "Vzz_axis": "along c", "isotope": "75As", "quadrupole_coupling_size_MHz": 34.2, "highest_NQR_line_MHz": 17.1}}}, "structure": {"cell": {"a": 3.352, "c": 12.902}, "sites": [["Nb", "2g", 0, 0, 0.3606], ["Nb", "2h", "1/3", "2/3", 0.1737], ["Sn", "1a", 0, 0, 0], ["B", "2i", "2/3", "1/3", 0.2651], ["As", "1d", "1/3", "2/3", 0.5]], "relaxed_in": "r²SCAN", "starting_structure": "a calculated one from the Open Quantum Materials Database"}, "ground_state": {"method": "r²SCAN", "program": "dft", "energy_above_hull_meV_per_atom": 42, "magnetic_order": "none"}, "notes_on_the_results": {"notes": ["By Löwdin's projections, As's p orbital along the axis of Vzz holds 1.25 electrons, and the two across it 1.18 each on average. These counts move charge from anions to cations, so they compare only between sites with like neighbours, and to about 0.03 electron. In our tests an imbalance of under 0.2 electron followed the gradient poorly.", "At B the asymmetry comes out as 0.00, and 11B's coupling and highest NQR line as 0.019 and 0.01 MHz. Only Vzz is given as a value, and it shows only that the gradient is near zero, since in a metal so small a one may be mostly the k-mesh's noise."]}, "run_times": {"this_property": ["r²SCAN single point with electric field gradients (8 atoms, 4,032 k-points): 17 s on 16 vCPUs (AMD EPYC).", "r²SCAN single point with electric field gradients (8 atoms, 1,805 k-points): 27 s on 4 vCPUs (AMD EPYC).", "r²SCAN single point (8 atoms, 900 k-points): 22 s on 4 vCPUs (AMD EPYC).", "Together these used 7.8 vCPU-minutes."]}}